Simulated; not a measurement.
{"formula": "ZrGeO4", "space_group": "I4_1/a", "property": "barrier to an ion's migration", "of": {"ion": "Zr", "charge": 4, "mechanism": "interstitial", "path": "the easiest"}, "method": {"name": "HSE06 in a supercell, on paths from nudged elastic bands in the learned potential PET-MAD", "program": "The DFT code, with UPET 0.3.1 and ASE 3.30 for the paths", "known_error": "In our tests on 21 barriers of charged defects in insulators, nearly all of them vacancies, HSE06 missed the measured one by 0.16 eV on average and was too low in 17, where r²SCAN missed by 0.13 eV; none of those had a charge of over 2, for which supercells err more; the highest of those barriers is about 2.7 eV."}, "notes": ["The barrier is the least energy, above the lowest form of one isolated interstitial, at which the hops that were found join into an endless path. The energy to make the interstitial, its binding to other defects, and zero-point motion are left out.", "The potential's own values, the hops' lengths and the size corrections come from structures that the learned potential PET-MAD relaxed and DFT didn't. The potential was trained on r²SCAN, and has no notion of charge.", "Each energy has its own size correction, for the strain between the defect and its periodic copies, which the potential finds in a cell of 192 atoms.", "HSE06 samples the supercell's whole zone with one special k-point.", "Fixed settings of the search for hops, unless a run says otherwise: BFGS relaxes the defect's forms to 0.015 eV/Å or for 150 steps, whichever comes first. A band starts with 5 to 9 images between its ends, and has springs of 1 eV/Å² and the improved tangent. FIRE moves it to 0.3 eV/Å or for 25 steps, and then, with its top image climbing and looser limits for the others, to 0.04 eV/Å or for 80 steps. A band that passes a resting place is split there. A top image that hasn't settled is then moved on its own, by BFGS. A hop is given up if its ends relax to other places, if over 0.12 eV/Å is left on its top image, or if an atom jumps over 2.2 Å between images. In a larger cell BFGS relaxes each form and saddle to 0.01 eV/Å or for 110 steps, with a saddle kept from moving along its band. Any band still running 120 minutes into the search is stopped, and so is any relaxation at 180 minutes.", "Fixed settings of DFT's correction of a hop: it takes up to 10 quasi-Newton steps, which start from the potential's force constants and move no atom over 0.2 Å. They end once the next is predicted to change the energy by under 0.02 eV, or 0.06 after the last that is allowed, and that change is added. A saddle whose first forces reach 0.15 eV/Å (rms) is also tested by a step off it, if any step is left. HSE06 takes its own such steps after the semilocal functional's, from that one's geometry and force constants wherever it has settled the cell.", "The remaining notes are on the crystal's structure and ground state.", "The gap in r²SCAN is typically 20 to 30% too narrow, by our tests."], "caution": "Some of these results are doubtful; see the notes after them.", "values": {"barrier_eV": 3.26, "path_crosses_the_crystal": "along a, or along a like direction in a separate row", "hops_calculated_in_DFT": [{"between": "two like interstitial sites", "length_Å": 2.47, "direction": "in the ac plane", "saddle_above_the_lowest_form_eV": 3.26}], "neighbours_of_the_moving_ion": {"at_the_limiting_saddle": "4 O at 1.92 to 2.15 Å, 2 more O at 2.27 Å and 2 Ge at 2.67 Å", "nearest_other_atom_there": "O at 3.13 Å", "nearest_O_there_had_they_not_moved": "1.43 to 2.35 Å"}, "size_correction_in_the_barrier_eV": 0.04, "by_the_learned_potential_alone": {"barrier_eV": 2.99, "energies_along_the_limiting_hop_without_size_correction_eV": [0.0, 0.75, 1.65, 2.95, 1.62, 0.75, 0.02], "limiting_hop_bows_by_Å": 0.4}}, "structure": {"origin_choice": 2, "cell": {"a": 4.872, "c": 10.595}, "sites": [["Zr", "4a", 0, 0.25, 0.125], ["Ge", "4b", 0, 0.25, 0.625], ["O", "16f", 0.172, 0.0166, 0.2935]], "relaxed_in": "r²SCAN", "starting_structure": "a measured one from the Crystallography Open Database"}, "ground_state": {"method": "r²SCAN", "program": "dft", "energy_above_hull_meV_per_atom": 0, "magnetic_order": "none"}, "notes_on_the_results": {"notes": ["The supercell has 96 atoms and repeats every 9.7 Å, with the crystal's lattice held. The interstitial is made by adding Zr⁴⁺, against a uniform background charge, so no polaron goes with it. A real interstitial may take a lower charge than that. The lattice is r²SCAN's, and HSE06's own could give another barrier. The potential has no notion of charge, so its own energies may be those of another charge.", "As the potential relaxes it, without DFT, the interstitial is at (0.00, 0.25, 0.52), with 6 O at 1.94 to 2.27 Å, 2 more O at 2.56 Å and 3 Ge at 2.89 to 3.00 Å (1 atom of Ge has moved 1.8 Å).", "For comparison, r²SCAN by the DFT code puts the limiting saddle 3.22 eV above the same form of the interstitial, with the same correction for the cell's size, where HSE06 has 3.26.", "On the interstitial as r²SCAN had relaxed it, HSE06 found forces of 0.07 eV/Å (rms), so small that the gain from relaxing was only estimated. On the saddle as r²SCAN had relaxed it, HSE06 found forces of 0.09 eV/Å (rms), and took 1 step, which moved atoms by up to 0.05 Å.", "In the supercell the potential has 2.95 eV for the saddle that limits its own easiest path, and on the same structures, with no atom moved, a second potential, PET-OMat, has 2.44 eV.", "The search follows a limited number of forms and hops, and can miss a lower path. Of 2 candidate hops, 1 was followed to a saddle."]}, "run_times": {"this_property": ["HSE06 single point, 4 runs: from 8 s (12 atoms, 32 k-points) to 69 s (97 atoms, 1 k-point, charged cell) on 16 vCPUs, summing to 3.3 min.", "r²SCAN single point, 7 runs: from 3 s (12 atoms, 32 k-points) to 27 s (97 atoms, 1 k-point, charged cell) on 4 vCPUs (AMD EPYC), summing to 2.6 min.", "The learned potential PET-MAD, relaxations and nudged elastic bands for an interstitial's hops (97 atoms, at least 1 path, minima and saddles relaxed again with 193 atoms): 26 min on 16 vCPUs (Intel Xeon).", "The learned potential PET-MAD, finite-difference Hessian to precondition DFT's steps, 2 runs (97 atoms): 92 to 96 s each on 4 vCPUs (Intel Xeon).", "Together these used 8.3 vCPU-hours."]}}